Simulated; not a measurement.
{"formula": "MoN", "space_group": "P6_3mc", "property": "relaxed structure and ground state", "method": {"name": "optB88-vdW", "program": "VASP 6.6.1", "in_general": "The crystal is relaxed with density functional theory in VASP, a plane-wave PAW code, using optB88-vdW, a nonlocal van der Waals functional, with spin. DFT starts from a learned potential's guess (PET-MAD or PET-OMat) where that lies near the starting structure, and from the starting structure too where the guess goes far. A few collinear magnetic orders are tried wherever a moment survives, and the relaxation keeps the starting symmetry unless such an order lowers it. All this is at 0 K, for perfectly ordered crystals, without zero-point energy, spin–orbit coupling or a Hubbard U. VASP gives the energies, forces and stresses, and our own optimiser moves the atoms and the cell, with the stress corrected for the finite cutoff."}, "structure": {"cell": {"a": 5.757, "c": 5.669}, "sites": [["Mo", "2a", 0, 0, 0], ["Mo", "6c", 0.4882, 0.5118, 0.0066], ["N", "2b", "1/3", "2/3", 0.7335], ["N", "6c", 0.1665, 0.8335, 0.2623]], "relaxed_in": "optB88-vdW", "starting_structure": "a measured one from the Crystallography Open Database", "before_relaxation": {"space_group": "P6_3mc", "cell": {"a": 5.737, "c": 5.619}, "sites": [["Mo", "2a", 0, 0, 0], ["Mo", "6c", 0.4885, 0.5115, 0], ["N", "2b", "1/3", "2/3", 0.73], ["N", "6c", 0.1676, 0.8324, 0.2575]]}}, "values": {"volume_Å3_per_atom": 10.17, "density_g_per_cm3": 8.98, "formation_energy_eV_per_atom": -0.591, "band_gap_eV": 0.0, "magnetic_order": "none"}, "measured": ["Measured at an unlisted temperature: a = 5.737 Å and c = 5.619 Å (Bull et al., Journal of Solid State Chemistry 177, 1488, 2004; COD 1532798). The relaxed volume is 1.6% larger. In the measured cell, the relaxed fractional coordinates put every atom within 0.03 Å of its measured place."], "notes_on_the_results": {"notes": ["Relaxed MoN: space group P6_3mc, 16 atoms in the primitive cell, 10.17 Å³ per atom, 8.98 g/cm³", "Neighbours: Mo1 has 6 N (3 at 2.14 and 3 at 2.23 Å) and 8 Mo (2 at 2.83 and 6 at 2.88 Å) [MoN₆ octahedron, angles 80 to 98°]. Mo2 has 6 N at 2.16 to 2.21 Å and 8 Mo at 2.67 to 3.08 Å [MoN₆ octahedron, angles 81 to 104°]. N1 has 6 Mo (3 at 2.19 and 3 at 2.20 Å). N2 has 6 Mo at 2.14 to 2.23 Å.", "Formation energy: −0.591 eV per atom, from bcc Mo (space group Im-3m) and N₂ molecules.", "Magnetism: no moments. No lower state came from starting with parallel spins.", "Band gap (optB88-vdW): none, so it is a metal. The density of states at the Fermi level, averaged over about 0.1 eV, is 0.39 per eV per atom."]}, "run_times": {"this_calculation": ["VASP, optB88-vdW single point, 3 runs (16 atoms, light settings): from 63 s (6×6×6 k-mesh) to 1.9 min (4×4×4 k-mesh, spin-polarised) on 32 vCPUs, summing to 4.9 min.", "The learned potential PET-OMat, finite-difference Hessian to precondition DFT's relaxation, 2 runs (16 atoms): 10 to 12 s each on 4 vCPUs (Intel Xeon).", "VASP, optB88-vdW relaxation, 2 runs (16 atoms): 4.6 min (7×7×7 k-mesh, 4 steps) and 6.9 min (150 k-points, 6 steps) on 32 vCPUs (AMD EPYC).", "VASP, optB88-vdW single point with band energies (16 atoms, 7×7×7 k-mesh, bands at 84 k-points): 2.9 min on 32 vCPUs (AMD EPYC).", "Together these used 10 vCPU-hours."]}}